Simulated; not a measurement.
{"formula": "K2CaNiF6", "space_group": "Fm-3m", "property": "relaxed structure and formation energy", "method": {"name": "r²SCAN+U (U = 2.4 eV on Ni)", "program": "dft", "known_error": "On oxides and halides with a U in our tests, it missed measured formation enthalpies by 0.03 eV per atom and volumes by 1% on average. Its competing phases and elements may have used any of our builds. Put on one zero, their energies agreed within 0.13 meV per atom in nine of ten, but about one magnetic run in fifty ended in another state."}, "notes": ["A learned potential took the relaxation's first steps, and DFT finished it. No distortion of lower symmetry was looked for, except any that an order of spins or orbitals brings, so the crystal may be unstable against one.", "The hull is built from a list of measured and predicted phases of these elements, in the same method. Most of those were relaxed by a learned potential and then loosely by DFT, which in a few left the potential's cell as it was.", "The energies of the metals with a U, and of O₂, F₂ and Cl₂, each have a shift that is fitted to measured formation enthalpies.", "In our tests on fluorides of Cr and Co, the method favoured the metal's higher valence by about 0.2 eV per metal atom, which bears on the energy above the hull.", "The formation energy is relative to bcc K, fcc Ca, Ni's fitted energy and F₂'s fitted energy.", "Our list of phases has no other structure of this formula, so none was compared.", "Its gap is called direct or indirect in the zone of the magnetic cell, which is twice as large as the crystal's primitive cell and folds its bands.", "In our tests on five chlorides and bromides, the gap in r²SCAN with a U was up to 1.5 eV too narrow. We have tested no fluoride, whose gap may be several eV too narrow.", "r²SCAN+U can choose the wrong magnetic order, or give one to a crystal that really has none."], "caution": "Some of these results are doubtful; see the notes after them.", "values": {"formation_energy_eV_per_atom": -3.192, "energy_above_hull_meV_per_atom": 21, "band_gap_eV": 5.62, "gap_is_direct": true, "least_direct_gap_eV": 5.62, "density_g_per_cm3": 3.25, "volume_Å3_per_atom": 14.85, "magnetic_order": "antiferromagnetic", "kind_of_order_is_decided_in_this_method": false, "net_moment_μB_per_formula_unit": 0.0, "dimensions_of_bonding": 3, "is_polar": false, "nearest_neighbours_Å": {"Ni–F": 2.0, "Ca–F": 2.2, "K–F": 2.97}, "neighbours": {"K": "12 F at 2.97 Å [KF₁₂ cuboctahedron]", "Ca": "6 F at 2.20 Å [CaF₆ octahedron]", "Ni": "6 F at 2.00 Å [NiF₆ octahedron]", "F": "1 Ni at 2.00 Å, 1 Ca at 2.20 Å and 4 K at 2.97 Å"}, "shortest_distances_of_other_pairs_Å": {"K–Ca": 3.64, "K–Ni": 3.64}, "lowest_mixture_of_other_formulas": [{"formula": "K2NiF4", "space_group": "I4/mmm", "share_of_atoms": 0.7, "formation_energy_eV_per_atom": -2.765, "structure_is_from": "the Materials Project"}, {"formula": "CaF2", "space_group": "Fm-3m", "share_of_atoms": 0.3, "formation_energy_eV_per_atom": -4.259, "structure_is_from": "the Materials Project"}], "energy_above_that_mixture_meV_per_atom": 21}, "structure": {"cell": {"a": 8.407}, "sites": [["K", "8c", 0.25, 0.25, 0.25], ["Ca", "4a", 0, 0, 0], ["Ni", "4b", 0.5, 0.5, 0.5], ["F", "24e", 0.262, 0, 0]], "relaxed_in": "r²SCAN+U (U = 2.4 eV on Ni)", "before_relaxation": {"source": "a calculated one from the Alexandria database", "space_group": "Fm-3m", "cell": {"a": 8.516}, "sites": [["K", "8c", 0.25, 0.25, 0.25], ["Ca", "4a", 0, 0, 0], ["Ni", "4b", 0.5, 0.5, 0.5], ["F", "24e", 0.2618, 0, 0]]}}, "notes_on_the_results": {"notes": ["The lowest orders that were compared lie within 1 meV per magnetic atom of each other, so in this method the crystal would order only below about 10 K, if at all, unless other pairs of spins couple more strongly.", "Through its 6 F, Ca shares corners with 6 Ni. Through its 6 F, Ni shares corners with 6 Ca. That count leaves out K.", "The magnetic order is undecided, since the lowest states are too close to rank with confidence.", "The gap depends on the order: in r²SCAN+U and on the same k-points, another state, with a net moment of 2.0 μB per formula unit, has a gap that is 0.11 eV narrower.", "Occupations of the d shells' natural orbitals, out of 1 for each spin, with U = 2.4 eV on Ni: Ni, majority 1.00 × 5 and minority 1.00 × 3, 0.10 × 2."]}, "run_times": {"relaxation_and_ground_state": ["The learned potential PET-OMat, first guess at the structure, which DFT may not use (10 atoms): 7 s on 4 vCPUs (AMD EPYC).", "r²SCAN+U single point, 7 runs: from 3 s (10 atoms, 4×4×4 k-mesh, light settings) to 16 s (10 atoms, 8×8×8 k-mesh, spin-polarised) on 4 vCPUs, summing to 55 s.", "r²SCAN+U single point (20 atoms, 256 k-points, spin-polarised): 18 s on 16 vCPUs (Intel Xeon).", "r²SCAN+U relaxation (10 atoms, 4×4×4 k-mesh, spin-polarised, 5 steps): 23 s on 4 vCPUs (Intel Xeon).", "r²SCAN+U single point with band energies, 2 runs (20 atoms, 256 k-points, spin-polarised): 16 s (bands at 40 k-points) and 20 s (bands at 43 k-points) on 16 vCPUs (Intel Xeon).", "Together these used 20 vCPU-minutes."]}}